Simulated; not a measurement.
{"formula": "Ru3Rh3Pt", "space_group": "P6_3/m", "property": "Bader charges", "method": {"name": "r²SCAN, with Bader's analysis of the density", "program": "our DFT code", "known_error": "In our tests on over 100 crystals, our DFT code's and VASP's mean charges of an element differed by 0.01 e in the median, and by about 0.3 e at most, in perchlorates, where our DFT code's match a calculation with all the electrons."}, "notes": ["A Bader charge is not an oxidation state: in a salt it's usually smaller, and in an alloy it also counts how the atoms share the space.", "Our own script averages the atoms' charges, and gives any maximum of the density on a bond between two like atoms of a non-metal or metalloid to those atoms.", "Electrons between the atoms, as in an electride, count as an atom's unless the density has a maximum there.", "The values leave out spin–orbit coupling."], "values": {"mean_charges_e": {"Ru": 0.23, "Rh": -0.07, "Pt": -0.47}, "mean_basin_volumes_Å3": {"Ru": 13.3, "Rh": 13.9, "Pt": 15.6}}, "structure": {"cell": {"a": 7.183, "c": 4.341}, "sites": [["Ru", "6h", 0.4818, 0.0976, 0.25], ["Rh", "6h", 0.0417, 0.8058, 0.25], ["Pt", "2c", "1/3", "2/3", 0.25]], "relaxed_in": "r²SCAN", "starting_structure": "a calculated one from the Alexandria database"}, "ground_state": {"method": "r²SCAN", "program": "our DFT code", "energy_above_hull_meV_per_atom": 55, "magnetic_order": "none"}, "run_times": {"this_property": ["Our DFT code, r²SCAN single point with Bader charges (14 atoms, 588 k-points): 10 s on 16 vCPUs (AMD EPYC)."]}}